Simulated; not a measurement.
{"formula": "Rb5InBr6", "space_group": "C2/m", "property": "relaxed structure and formation energy", "method": {"name": "r²SCAN+rVV10", "program": "dft"}, "notes": ["A learned potential took the relaxation's first steps, and DFT finished it. No distortion of lower symmetry was looked for, except any that an order of spins or orbitals brings, so the crystal may be unstable against one.", "The hull is built from a list of measured and predicted phases of these elements, in the same method. Most of those were relaxed by a learned potential and then loosely by DFT, which in a few left the potential's cell as it was.", "A label such as Rb1 counts that element's sites, in the structure's order.", "The formation energy is relative to bcc Rb, fcc In and solid Br₂.", "Our list of phases has no other structure of this formula, so none was compared.", "The gap of a halide in r²SCAN+rVV10 is typically 25 to 35% too narrow, by our tests."], "values": {"formation_energy_eV_per_atom": -1.76, "energy_above_hull_meV_per_atom": 21, "cohesive_energy_eV_per_atom": 3.07, "band_gap_eV": 3.87, "gap_is_direct": true, "least_direct_gap_eV": 3.87, "density_g_per_cm3": 3.6, "volume_Å3_per_atom": 39.28, "magnetic_order": "none", "dimensions_of_bonding": 3, "is_polar": false, "nearest_neighbours_Å": {"In–Br": 3.34, "Rb–Br": 3.39}, "neighbours": {"Rb1": "6 Br (4 at 3.40 and 2 at 3.45 Å) [RbBr₆ octahedron]", "Rb2": "6 Br (2 at 3.39, 2 at 3.40 and 2 at 3.45 Å) [RbBr₆ octahedron]", "Rb3": "6 Br at 3.40 Å [RbBr₆ octahedron]", "In": "6 Br (2 at 3.34 and 4 at 3.35 Å) [InBr₆ octahedron]", "Br1": "1 In at 3.34 Å and 5 Rb (4 at 3.40 and 1 at 3.45 Å)", "Br2": "1 In at 3.35 Å and 5 Rb (1 at 3.39, 3 at 3.40 and 1 at 3.45 Å)"}, "lowest_mixture_of_other_formulas": [{"formula": "RbBr", "space_group": "Pm-3m", "share_of_atoms": 0.667, "formation_energy_eV_per_atom": -1.985, "structure_is_from": "the Materials Project"}, {"formula": "Rb3InBr6", "space_group": "Pnma", "share_of_atoms": 0.278, "formation_energy_eV_per_atom": -1.648, "structure_is_by_analogy": true}, {"formula": "In", "share_of_atoms": 0.056}], "energy_above_that_mixture_meV_per_atom": 21}, "structure": {"cell": {"a": 8.326, "b": 14.422, "c": 8.326, "beta": 109.47}, "sites": [["Rb", "2a", 0, 0, 0], ["Rb", "4g", 0, 0.333, 0], ["Rb", "4h", 0, 0.1666, 0.5], ["In", "2d", 0, 0.5, 0.5], ["Br", "4i", 0.2546, 0, 0.7465], ["Br", "8j", 0.2462, 0.3361, 0.7469]], "relaxed_in": "r²SCAN+rVV10", "before_relaxation": {"source": "a calculated one from the Alexandria database", "space_group": "C2/m", "cell": {"a": 8.525, "b": 14.766, "c": 8.52, "beta": 109.45}, "sites": [["Rb", "2a", 0, 0, 0], ["Rb", "4g", 0, 0.3337, 0], ["Rb", "4h", 0, 0.167, 0.5], ["In", "2d", 0, 0.5, 0.5], ["Br", "4i", 0.2549, 0, 0.7447], ["Br", "8j", 0.246, 0.3365, 0.7472]]}}, "notes_on_the_results": {"notes": ["The RbBr in the mixture lies 3 meV per atom below its usual form, which is in space group Fm-3m (COD 9009737).", "The relaxed crystal is itself among the listed phases, one from Alexandria.", "No moments survive from a start with parallel spins.", "The band gap is direct, at the zone-boundary point k = (0, 0, 0.5). Here k is in the reciprocal axes of the conventional cell."], "on_the_method": {"known_error": "On compounds with a large volume per atom in our tests, it missed measured formation enthalpies by 0.06 eV per atom and volumes by 1.7% on average. Its competing phases and elements may have used any of our builds. Put on one zero, their energies agreed within 0.13 meV per atom in nine of ten, but about one magnetic run in fifty ended in another state."}}, "run_times": {"relaxation_and_ground_state": ["The learned potential PET-MAD, first guess at the structure, which DFT may not use (12 atoms): 13 s on 4 vCPUs (AMD EPYC).", "r²SCAN+rVV10 single point (12 atoms, 3×3×3 k-mesh, spin-polarised): 18 s on 4 vCPUs (Intel Xeon).", "r²SCAN+rVV10 relaxation, 2 runs (12 atoms): 10 s (100 k-points, 2 steps) and 12 s (3×3×3 k-mesh, 5 steps) on 16 vCPUs.", "r²SCAN+rVV10 single point with band energies, 3 runs (12 atoms, 3×3×3 k-mesh): from 7 s (bands at 17 k-points) to 13 s (bands at 75 k-points) on 16 vCPUs (Intel Xeon), summing to 31 s.", "Together these used 16 vCPU-minutes."]}}